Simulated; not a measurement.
{"formula": "Mg5Bi2", "space_group": "C2/c", "property": "electric field gradients and quadrupole couplings", "method": {"name": "r²SCAN+rVV10", "program": "dft", "known_error": "In our tests on 74 crystals, 83 quadrupole couplings of various elements lay typically 10% from the measured ones, and within 25% four times in five, though small ones can be far off."}, "notes": ["The gradients are for atoms at rest. Vzz is the tensor's principal value of largest size. A coupling is the size of eQVzz/h, for the isotope's tabulated quadrupole moment Q (Stone, IAEA, INDC(NDS)-0833, 2021, and for Bi arXiv:2503.19488). A site's number counts its element's sites in the structure's order. The gradients are calculated with harder PAW data than usual, which can change the gradients at elements other than Bi by about a tenth.", "Spin–orbit coupling is left out, which can move the gradients at and beside Bi. In our tests it moved some heavy elements' by next to nothing, and Bi's in Bi₂Se₃ by over half."], "caution": "Some of these results are doubtful; see the notes after them.", "structure": {"cell": {"a": 16.26, "b": 5.546, "c": 7.775, "beta": 90.58}, "sites": [["Mg", "4e", 0, 0.188, 0.25], ["Mg", "8f", 0.1525, 0.1782, 0.9691], ["Mg", "8f", 0.2206, 0.3511, 0.3181], ["Bi", "8f", 0.0927, 0.3046, 0.5967]], "relaxed_in": "r²SCAN+rVV10", "starting_structure": "a calculated one from the Alexandria database"}, "values": {"sites": {"Mg1": {"Vzz_1e21_V_per_m2": 0.78, "asymmetry": 0.85, "isotope": "25Mg", "quadrupole_coupling_size_MHz": 3.73, "highest_NQR_line_MHz": 1.01}, "Mg2": {"Vzz_1e21_V_per_m2": -0.56, "asymmetry": 0.61, "isotope": "25Mg", "quadrupole_coupling_size_MHz": 2.67, "highest_NQR_line_MHz": 0.754}, "Mg3": {"Vzz_1e21_V_per_m2": 0.95, "asymmetry": 0.7, "isotope": "25Mg", "quadrupole_coupling_size_MHz": 4.58, "highest_NQR_line_MHz": 1.27}, "Bi": {"Vzz_1e21_V_per_m2": -14.1, "asymmetry": 0.35, "Vzz_axis": "at 76° to its shortest bond (to Mg)", "isotope": "209Bi", "quadrupole_coupling_size_MHz": 144, "highest_NQR_line_MHz": 23.8}}}, "ground_state": {"method": "r²SCAN+rVV10", "program": "dft", "energy_above_hull_meV_per_atom": 146, "magnetic_order": "none"}, "notes_on_the_results": {"notes": ["By Löwdin's projections, Bi's p orbital along the axis of Vzz holds 1.54 electrons, and the two across it 1.49 each on average. These counts move charge from anions to cations, so they compare only between sites with like neighbours, and to about 0.03 electron. In our tests an imbalance of under 0.2 electron followed the gradient poorly.", "At Mg1, Mg2 and Mg3, a coarser mesh of k-points may change the gradient by up to a quarter, or by 0.04 × 10²¹ V/m² where it is small.", "Where the asymmetry is near 1, Vzz's sign and axis say little."]}, "run_times": {"this_property": ["r²SCAN+rVV10 single point with electric field gradients, 2 runs (14 atoms, 800 eV cutoff): 68 s (540 k-points) and 79 s (270 k-points) on 16 vCPUs (Intel Xeon).", "r²SCAN+rVV10 single point (14 atoms, 270 k-points): 27 s on 16 vCPUs (Intel Xeon).", "Together these used 46 vCPU-minutes."]}}